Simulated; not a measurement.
{"formula": "NaPtPb2", "space_group": "Cmcm", "property": "relaxed structure and formation energy", "method": {"name": "r²SCAN", "program": "dft", "known_error": "On alloys and other crystals with few anions or none in our tests, it missed measured formation enthalpies by 0.05 eV per atom and volumes by 1.5% on average. Its competing phases and elements may have used any of our builds. Put on one zero, their energies agreed within 0.13 meV per atom in nine of ten, but about one magnetic run in fifty ended in another state."}, "notes": ["A learned potential took the relaxation's first steps, and DFT finished it. No distortion of lower symmetry was looked for, except any that an order of spins or orbitals brings, so the crystal may be unstable against one.", "The values with spin–orbit coupling rest on a further run, with no atom moved. All the others leave it out. In our tests on four compounds of Pb, formation energies lay 0.12 eV per atom below measured enthalpies on average without the coupling, and 0.03 below with it.", "The hull is built from a list of measured and predicted phases of these elements, in the same method. Most of those were relaxed by a learned potential and then loosely by DFT, which in a few left the potential's cell as it was.", "In our tests the cohesive energies of 22 transition metals missed by 0.4 eV per atom on average, and a compound carries its elements' errors in proportion.", "Without spin–orbit coupling, which lowers free atoms of Tl, Pb, Bi and Po, the cohesive energy is too high.", "The states at the Fermi level are averaged over about 0.1 eV.", "The formation energy is relative to bcc Na, fcc Pt and fcc Pb.", "Our list of phases has no other structure of this formula, so none was compared."], "structure": {"cell": {"a": 4.412, "b": 11.224, "c": 8.052}, "sites": [["Na", "4c", 0, 0.0661, 0.25], ["Pt", "4c", 0, 0.7891, 0.25], ["Pb", "8f", 0, 0.3565, 0.0449]], "relaxed_in": "r²SCAN", "before_relaxation": {"source": "a calculated one from the Open Quantum Materials Database", "space_group": "Cmcm", "cell": {"a": 4.429, "b": 11.267, "c": 8.216}, "sites": [["Na", "4c", 0, 0.0663, 0.25], ["Pt", "4c", 0, 0.7871, 0.25], ["Pb", "8f", 0, 0.3568, 0.0456]]}}, "values": {"formation_energy_eV_per_atom": -0.348, "energy_above_hull_meV_per_atom": 0, "cohesive_energy_eV_per_atom": 3.45, "band_gap_eV": 0.0, "states_at_fermi_level_per_eV_per_atom": 0.33, "unenhanced_sommerfeld_coefficient_mJ_per_K2_per_mol_of_atoms": 0.79, "density_g_per_cm3": 10.54, "volume_Å3_per_atom": 24.92, "magnetic_order": "none", "formation_energy_with_spin_orbit_eV_per_atom": -0.309, "band_gap_with_spin_orbit_eV": 0.0, "states_at_fermi_level_with_spin_orbit_per_eV_per_atom": 0.36, "dimensions_of_bonding": 3, "is_polar": false, "nearest_neighbours_Å": {"Pt–Pb": 2.86, "Na–Pt": 3.11}, "neighbours": {"Na": "3 Pt (1 at 3.11 and 2 at 3.34 Å) and 10 Pb (4 at 3.36, 4 at 3.62 and 2 at 3.65 Å)", "Pt": "6 Pb (4 at 2.86 and 2 at 2.88 Å) and 3 Na (1 at 3.11 and 2 at 3.34 Å)", "Pb": "3 Pt (2 at 2.86 and 1 at 2.88 Å), 4 Pb (2 at 3.30 and 2 at 3.33 Å) and 5 Na (2 at 3.36, 2 at 3.62 and 1 at 3.65 Å)"}, "lowest_mixture_of_other_formulas": [{"formula": "Na2Pt3Pb5", "space_group": "Cmc2_1", "share_of_atoms": 0.833, "formation_energy_eV_per_atom": -0.312, "structure_is_from": "Alexandria"}, {"formula": "NaPb", "space_group": "I4_1/acd", "share_of_atoms": 0.167, "formation_energy_eV_per_atom": -0.273, "structure_is_from": "the Materials Project"}], "energy_above_that_mixture_meV_per_atom": -42}, "notes_on_the_results": {"notes": ["The relaxed crystal is itself among the listed phases, one from OQMD.", "No lower state came from starting with parallel or opposed spins."]}, "run_times": {"relaxation_and_ground_state": ["The learned potential PET-MAD, first guess at the structure, which DFT may not use (8 atoms): 19 s on 4 vCPUs (Intel Xeon).", "r²SCAN single point, 6 runs (8 atoms): from 7 s (192 k-points, light settings) to 20 s (480 k-points) on 4 vCPUs (Intel Xeon), summing to 83 s.", "r²SCAN single point, 4 runs (16 atoms, 96 k-points, spin-polarised, light settings): 7 to 19 s each on 16 vCPUs, summing to 58 s.", "r²SCAN relaxation, 2 runs (8 atoms): 6 s (480 k-points, 5 steps) and 11 s (240 k-points, 6 steps) on 16 vCPUs.", "r²SCAN single point with band energies (8 atoms, 240 k-points, bands at 193 k-points): 15 s on 16 vCPUs (Intel Xeon).", "r²SCAN single point with density of states (8 atoms, 108 k-points, 864-point k-mesh for the density of states): 13 s on 16 vCPUs (Intel Xeon).", "r²SCAN+SOC single point with density of states (8 atoms, 108 k-points, 864-point k-mesh for the density of states): 26 s on 16 vCPUs (Intel Xeon).", "Together these used 41 vCPU-minutes."]}}